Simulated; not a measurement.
{"formula": "ScV4Al8", "space_group": "I4/mmm", "property": "electric field gradients and quadrupole couplings", "method": {"name": "r²SCAN", "program": "dft", "known_error": "In our tests on 74 crystals, none a known magnet or with a U, 83 quadrupole couplings lay typically 10% from the measured ones, but small ones can be far off, and in four salts with nearly degenerate d orbitals Fe's Mössbauer splittings were mostly 1.6 to 3 times too large."}, "notes": ["The gradients are for atoms at rest. Vzz is the tensor's principal value of largest size. A coupling is the size of eQVzz/h, for the isotope's tabulated quadrupole moment Q (Stone, IAEA, INDC(NDS)-0833, 2021). A site's number counts its element's sites in the structure's order.", "The gradients are those of the magnetic state, whose order, uneven filling of the orbitals or slight distortion can give a site a gradient or an asymmetry that the structure's symmetry forbids. Where it makes a site's atoms differ, the largest is given. An NQR line leaves out the hyperfine field of that order, which would split it."], "caution": "Some of these results are doubtful; see the notes after them.", "values": {"sites": {"Sc": {"Vzz_1e21_V_per_m2": 2.43, "asymmetry": 0.0, "isotope": "45Sc", "quadrupole_coupling_size_MHz": 13.0, "highest_NQR_line_MHz": 2.78}, "V": {"Vzz_1e21_V_per_m2": -5.48, "asymmetry": 0.19, "isotope": "51V", "quadrupole_coupling_size_MHz": 6.89, "highest_NQR_line_MHz": 1.47}, "Al1": {"Vzz_1e21_V_per_m2": -3.94, "asymmetry": 0.67, "Vzz_axis": "at right angles to c", "isotope": "27Al", "quadrupole_coupling_size_MHz": 14.0, "highest_NQR_line_MHz": 3.9}, "Al2": {"Vzz_1e21_V_per_m2": 4.06, "asymmetry": 0.83, "Vzz_axis": "at right angles to c", "isotope": "27Al", "quadrupole_coupling_size_MHz": 14.4, "highest_NQR_line_MHz": 3.91}}}, "structure": {"cell": {"a": 8.965, "c": 5.329}, "sites": [["Sc", "2a", 0, 0, 0], ["V", "8f", 0.25, 0.25, 0.25], ["Al", "8i", 0.3247, 0, 0], ["Al", "8j", 0.2753, 0.5, 0]], "relaxed_in": "r²SCAN", "starting_structure": "a guess, made by putting other elements into another crystal's structure, and relaxing or resizing it with learned potentials"}, "ground_state": {"method": "r²SCAN", "program": "dft", "energy_above_hull_meV_per_atom": 62, "magnetic_order": "antiferromagnetic"}, "notes_on_the_results": {"notes": ["By Löwdin's projections, Al1's p orbital along the axis of Vzz holds 0.90 electrons, and the two across it 0.68 each on average; Al2's p orbital along the axis of Vzz holds 0.66 electrons, and the two across it 0.87 each on average. These counts move charge from anions to cations, so they compare only between sites with like neighbours, and to about 0.03 electron. In our tests such counts followed large changes of a gradient, but not always those of about 10%.", "At Sc and V, a coarser mesh of k-points may change the gradient by up to a quarter, or by 0.04 × 10²¹ V/m² where it is small.", "Where the asymmetry is near 1, Vzz's sign and axis say little.", "The remaining notes are on the crystal's structure and ground state.", "Only some starts reach its moments, and DFT often gives such a metal moments that the real one lacks, so this one's may not be real."]}, "run_times": {"this_property": ["r²SCAN single point with electric field gradients, 2 runs (26 atoms, spin-polarised): 15 s (250 k-points) and 19 s (128 k-points) on 16 vCPUs.", "r²SCAN single point (26 atoms, 192 k-points, spin-polarised): 37 s on 16 vCPUs (Intel Xeon).", "Together these used 19 vCPU-minutes."]}}